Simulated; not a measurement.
{"formula": "Sc3Cu8Zn", "space_group": "R3m", "property": "Bader charges", "method": {"name": "r²SCAN, with Bader's analysis of the density", "program": "our DFT code", "known_error": "In our tests on over 100 crystals, our DFT code's and VASP's mean charges of an element differed by 0.01 e in the median, and by about 0.3 e at most, in perchlorates, where our DFT code's match a calculation with all the electrons."}, "notes": ["Sites are numbered by element in the order of the structure's list, and are given only where an element's atoms differ by 0.05 e or more.", "A Bader charge is not an oxidation state: in a salt it's usually smaller, and in an alloy it also counts how the atoms share the space.", "Our own script averages the atoms' charges, and gives any maximum of the density on a bond between two like atoms of a non-metal or metalloid to those atoms.", "Electrons between the atoms, as in an electride, count as an atom's unless the density has a maximum there."], "values": {"mean_charges_e": {"Sc": 1.54, "Cu": -0.56, "Zn": -0.11}, "charges_of_unlike_sites_e": {"Cu1": -0.39, "Cu2": -0.74, "Cu3": -0.61, "Cu4": -0.52}, "mean_basin_volumes_Å3": {"Sc": 11.2, "Cu": 15.1, "Zn": 15.9}}, "structure": {"cell": {"a": 4.919, "c": 24.36}, "sites": [["Sc", "3a", 0, 0, 0], ["Sc", "3a", 0, 0, 0.1265], ["Sc", "3a", 0, 0, 0.5137], ["Cu", "3a", 0, 0, 0.3179], ["Cu", "3a", 0, 0, 0.8191], ["Cu", "9b", 0.1668, 0.8332, 0.4013], ["Cu", "9b", 0.1686, 0.8314, 0.9021], ["Zn", "3a", 0, 0, 0.6351]], "relaxed_in": "r²SCAN", "starting_structure": "a calculated one from the Alexandria database"}, "ground_state": {"method": "r²SCAN", "program": "our DFT code", "energy_above_hull_meV_per_atom": 31, "magnetic_order": "none"}, "run_times": {"this_property": ["Our DFT code, r²SCAN single point with Bader charges (12 atoms, 500 k-points): 48 s on 4 vCPUs (AMD EPYC)."]}}